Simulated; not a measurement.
{"formula": "TeSe5", "space_group": "C2", "property": "point defect", "of": {"defect": "N on Se's site", "site": ["Se", "4c", 0.1146, 0.6126, 0.3391]}, "method": {"name": "HSE06 supercell at one k-point, with the atoms held where r²SCAN+rVV10 left them after a search in PBEsol, and corrected for its size", "program": "VASP 6.6.1, with our DFT code for the band gap and the permittivities, and pydefect 0.10.1 for the correction", "known_error": "Only two deep acceptors' levels were checked, which were 0.06 and 0.13 eV deeper than measured."}, "notes": ["Charges from +1 to −1 were calculated, in a supercell of 48 atoms whose images lie 11.4 Å apart. There, at one mean-value k-point, away from Γ, VASP relaxed eleven defect structures with PBEsol, and then, with r²SCAN+rVV10, the best at each charge that the defect held. A relaxation stops, often at its first step in the second functional, once it is predicted to gain under 4 meV more in the first or 8 meV in the second, and that gain is counted. One that runs out of steps may have up to 50 meV left. The size correction (after Kumagai and Oba) uses a static permittivity of 12.1 to 19.0 by axis. Of three sites it is on the one that is lowest at a charge of −1, by 0.03 and 0.05 eV in PBEsol. Its other charges were started only there, and on another site its levels may differ. Of the five sites that Se has, only three were calculated.", "Only the nearest neighbours are listed, so longer bonds may be left out.", "The remaining notes are on the crystal's structure and ground state.", "Without spin–orbit coupling, a narrow gap in r²SCAN+rVV10 of a compound of Sb, Te, Hg or Tl can be too wide as well as too narrow."], "caution": "Some of these results are doubtful; see the notes after them.", "structure": {"cell": {"a": 7.542, "b": 4.278, "c": 10.382, "beta": 90.66}, "sites": [["Te", "2a", 0, 0, 0], ["Se", "2b", 0, 0.9516, 0.5], ["Se", "4c", 0.1146, 0.6126, 0.3391], ["Se", "4c", 0.1149, 0.6164, 0.824]], "relaxed_in": "r²SCAN+rVV10", "starting_structure": "a calculated one, made by putting other elements into a structure from the Materials Project or the Crystallography Open Database and relaxing it with the learned potential PET-OMat"}, "values": {"host_band_gap_eV": 1.38, "stable_charges": [0, -1], "transition_levels": [{"charges": "0/-1", "above_valence_band_eV": 0.58, "below_conduction_band_eV": 0.8}]}, "ground_state": {"method": "r²SCAN+rVV10", "program": "our DFT code", "energy_above_hull_meV_per_atom": 1, "magnetic_order": "none"}, "notes_on_the_results": {"notes": ["VASP then ran HSE06 on three of the defect's structures and on the perfect cell, with the atoms held. Those are the states that were stable in r²SCAN or might become so, and the hybrid hasn't tested any other charge. The valence-band top is the perfect cell's highest level, moved by r²SCAN's step from its k-point to the true top, and the gap of 1.4 eV is HSE06's by our DFT code. These values leave out spin–orbit coupling, which narrows the ground state's gap by 0.03 eV.", "As the Fermi level rises through the gap, the defect's charge goes from 0 to −1. (0/−1) lies 0.58 eV above the valence-band top and 0.80 eV below the conduction-band bottom. No positive state was found to be stable in the gap (though the crossing (+1/0) lies only 0.01 eV inside the valence band).", "Counting from the valence-band top, the study from r²SCAN+rVV10's energies, in the same gap, has (0/−1) at 0.45 eV.", "At a charge of −1, it has 2 Se at 1.81 to 1.86 Å, where Se had 2 Se at 2.38 to 2.41 Å, and lies 0.4 Å off the site. At a charge of 0, with one unpaired electron and 64% of the atoms' spin on one N and one Se, it has 2 Se at 1.77 to 1.82 Å, where Se had 2 Se at 2.38 to 2.41 Å, and lies 0.8 Å off the site.", "At a charge of +1, HSE06 leaves a force of 0.7 eV/Å, net of any in the perfect cell, on an atom of a localised state that misses being stable by 0.01 eV, so that state might gain up to some tenths of an eV by relaxing.", "The remaining notes are on the crystal's structure and ground state.", "The crystal's relaxation began in space group P1 with 6 atoms in the primitive cell, and ended within 0.03 Å of the higher symmetry of space group C2."]}, "run_times": {"this_property": ["Our DFT code, r²SCAN single point, 2 runs (6 atoms): 14 s (60 k-points) and 28 s (252 k-points) on 4 vCPUs (Intel Xeon).", "Our DFT code, r²SCAN single point with band energies, 5 runs (6 atoms): from 8 s (60 k-points, bands at 15 k-points) to 53 s (60 k-points, bands at 166 k-points) on 4 vCPUs, summing to 2.1 min.", "Our DFT code, HSE06 single point with band energies (6 atoms, 96 k-points, bands at 7 k-points): 2.3 min on 16 vCPUs (Intel Xeon).", "Our DFT code, r²SCAN DFPT Γ-point phonons, permittivity and Born charges with their ground state (6 atoms, 168 k-points, 1,014-point k-mesh for the density and further k-points of its own for the field's response): 5.0 min on 16 vCPUs (Intel Xeon).", "pydefect, finite-size charge corrections, 12 runs: 2 to 3 s each on 4 vCPUs (AMD EPYC), summing to 31 s.", "Its runs, timed or not, include those on the perfect crystal, and the semilocal search for the defect's structures."]}}